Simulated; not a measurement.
{"formula": "C12H7Cl2NO6", "space_group": "Pc", "property": "refractive index and optical absorption", "method": {"name": "r²SCAN+rVV10 by independent particles, moved to HSE06's gap, without excitons, local fields, phonons or spin–orbit coupling", "program": "dft", "known_error": "In our tests on three crystals of molecules or rare-gas atoms the refractive index was 6 to 9% too high, partly because their relaxed cells are denser than the measured ones."}, "notes": ["Local fields, which are strong in a molecule or a molecular ion, would lower the index most along its bonds, and can halve the birefringence, though they hardly changed a carbonate's.", "The onsets rest on HSE06's gap, which is too narrow in such crystals, and leave out excitons, which lower a real edge and so take back much of that error, or reverse it. In our two tests, that gap lay 0.3 and 0.4 eV above the measured edge of absorption."], "caution": "The crystal's structure or ground state is in some doubt; see the notes after the results.", "structure": {"cell": {"a": 9.436, "b": 6.023, "c": 11.515, "beta": 111.97}, "sites": [["C", "2a", 0, 0.012, 0], ["C", "2a", 0.0347, 0.2098, 0.9372], ["C", "2a", 0.085, 0.4163, 0.3213], ["C", "2a", 0.1502, 0.3572, 1.0037], ["C", "2a", 0.1756, 0.4538, 0.4452], ["C", "2a", 0.434, 0.1219, 0.893], ["C", "2a", 0.436, 0.324, 0.8169], ["C", "2a", 0.5528, 0.0729, 1.0001], ["C", "2a", 0.5683, 0.4593, 0.8559], ["C", "2a", 0.6889, 0.2097, 0.0409], ["C", "2a", 0.6919, 0.4194, 0.9655], ["C", "2a", 0.9492, 0.2525, 0.8121], ["H", "2a", 0.0941, 0.2723, 0.2684], ["H", "2a", 0.2195, 0.3265, 0.1012], ["H", "2a", 0.2448, 0.0695, 0.7649], ["H", "2a", 0.2634, 0.3359, 0.4956], ["H", "2a", 0.8538, 0.2338, 0.4623], ["H", "2a", 0.8609, 0.1422, 0.753], ["H", "2a", 0.9108, 0.4672, 0.6643], ["O", "2a", 0.0737, 0.0367, 0.6087], ["O", "2a", 0.3087, -0.0022, 0.3463], ["O", "2a", 0.3178, 0.3574, 0.7248], ["O", "2a", 0.8033, 0.1663, 0.1323], ["O", "2a", 0.8102, 0.4606, 0.5116], ["O", "2a", 0.8808, 0.097, 0.4241], ["N", "2a", 0.9765, 0.4367, 0.7591], ["Cl", "2a", 0.5499, 0.1556, 0.589], ["Cl", "2a", 0.5652, 0.3118, 0.2653]], "relaxed_in": "r²SCAN+rVV10", "starting_structure": "a measured one from the Crystallography Open Database"}, "values": {"refractive_index_at_long_wavelengths": 1.85, "electronic_permittivity": 3.44, "refractive_index_at_589_nm": 1.97, "refractive_index_at_589_nm_by_polarisation": {"at 32° from c": 1.67, "along b": 1.84, "at 54° from a": 2.34}, "birefringence_at_long_wavelengths": 0.497, "birefringence_at_589_nm": 0.662, "abbe_number": null, "onset_of_direct_absorption_at_1_per_μm_eV": 2.34, "onset_above_band_gap_eV": 0.07, "onset_of_direct_absorption_at_10_per_μm_eV": 3.48, "direct_absorption_at_589_nm_per_μm": 0, "efficiency_of_an_ideal_solar_cell_0.5_μm_thick_by_direct_absorption_percent": 9.4}, "ground_state": {"method": "r²SCAN+rVV10", "program": "dft", "energy_above_hull_meV_per_atom": 274, "magnetic_order": "none"}, "notes_on_the_results": {"notes": ["Every transition is moved up by 0.80 eV, which makes the least direct gap 2.27 eV, as in HSE06. That is also its band gap.", "The transition across r²SCAN+rVV10's least direct gap, at Γ, is forbidden or nearly so: its Kane energy 2|p|²/m is under 0.01 eV. The first transition at that point whose mean Kane energy is 1 eV or more lies 1.31 eV higher.", "Some polarisation reaches 1 per μm at 2.32 eV, and at 2.48 eV all of them do, a spread of 0.16 eV. The first polarisation lies nearly perpendicular to the bc plane and the last along b, 90° apart.", "Up to 9 eV, the mean ε₂, smoothed by 0.1 eV, has 7 peaks, of which the lowest in energy and the most prominent are 0.57 at 2.6 eV, 6.7 at 3.6 eV, 5.7 at 5.5 eV and 4.2 at 6.0 eV.", "The mean index rises by 0.1081 from 656 to 486 nm, for an Abbe number of 9.0, which doesn't count, since the crystal absorbs at or near those wavelengths.", "Sunlight (AM1.5G) offers 9.4 mA/cm² above the band gap of 2.27 eV, of which a film 500 nm thick on a mirror, with no reflection at its front, absorbs 5.2. With only the radiative loss of a perfect absorber with that gap, a film's efficiency would be 9.4%.", "The remaining notes are on the crystal's structure and ground state.", "The crystal's relaxation moved far from the starting structure.", "Its volume ends 8% smaller and its cell's a ends 12% shorter than in the measured structure from which it began. The calculation leaves out thermal and zero-point expansion.", "In our tests on crystals of molecules, so narrow a gap in r²SCAN+rVV10 was typically 25 to 40% narrower than HSE06's, which may itself be too narrow."]}, "run_times": {"this_property": ["HSE06 single point with band energies (56 atoms, 30 k-points, bands at 7 k-points): 74 s on 32 vCPUs (Intel Xeon).", "r²SCAN+rVV10 single point with independent-particle optics (56 atoms, 36 k-points, 18-point k-mesh for the optics, 252 bands, k·p interpolation between the k-points): 32 s on 16 vCPUs (AMD EPYC).", "r²SCAN+rVV10 single point with independent-particle optics (56 atoms, 36 k-points, 1 k-point for the optics, 68 empty bands): 73 s on 16 vCPUs (Intel Xeon).", "Together these used 67 vCPU-minutes."]}}